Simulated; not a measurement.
{"formula": "Ca3Fe2(SeO3)6", "space_group": "R-3c", "property": "magnetic ground state among collinear orders", "method": {"name": "r²SCAN+U (U = 2.5 eV on Fe)", "program": "dft", "known_error": "On oxides and halides with a U in our tests, it told rightly whether a magnet has a net moment or is an antiferromagnet in 158 of 184, missed measured ordered moments by 0.3 μB on average, and gave an order to 10 of 11 that really have none. Its competing phases and elements may have used one too. Put on one zero, their energies agreed within 0.13 meV per atom in nine of ten, but about one magnetic run in fifty ended in another state."}, "notes": ["The moments are spins alone, and a site's is that within a sphere whose radius is about 0.4 of its atom's shortest bond.", "A label such as Fe1 counts that element's sites, in the structure's order.", "In our tests on oxides, the gap in r²SCAN with a U missed measured ones by 0.5 eV on average, and was about as often too wide as too narrow."], "caution": "Some of these results are doubtful; see the notes after them.", "values": {"magnetic_order": "ferrimagnetic", "kind_of_order_is_decided_in_this_method": true, "net_moment_μB_per_formula_unit": 0.0, "site_moments_μB": {"Fe1": 4.03, "Fe2": -4.05, "O2": -0.07, "O3": 0.08}, "list_of_orders": [{"order": "the ground state's order (spins opposed in all of the Fe1–Fe2 pairs at 5.91 Å)", "energy_meV_per_magnetic_atom": -3.4}, {"order": "spins opposed in 2/3 of the Fe1–Fe2 pairs at 5.91 Å", "energy_meV_per_magnetic_atom": -2.4}, {"order": "spins opposed in half of the Fe1–Fe2 pairs at 5.91 Å", "energy_meV_per_magnetic_atom": -1.9}, {"order": "spins opposed in 1/3 of the Fe1–Fe2 pairs at 5.91 Å", "energy_meV_per_magnetic_atom": -1.3}, {"order": "parallel spins", "energy_meV_per_magnetic_atom": 0}]}, "structure": {"cell": {"a": 8.537, "c": 39.223}, "sites": [["Ca", "18e", 0.4104, 0, 0.25], ["Fe", "6a", 0, 0, 0.25], ["Fe", "6b", 0, 0, 0], ["Se", "36f", 0.0106, 0.2967, 0.803], ["O", "36f", 0.0612, 0.2295, 0.3913], ["O", "36f", 0.0624, 0.2102, 0.0313], ["O", "36f", 0.0968, 0.221, 0.2192]], "relaxed_in": "r²SCAN+U (U = 2.5 eV on Fe)", "starting_structure": "a calculated one from the Materials Project"}, "ground_state": {"method": "r²SCAN+U", "program": "dft", "energy_above_hull_meV_per_atom": 0}, "notes_on_the_results": {"notes": ["By their coarse meshes of k-points, the list's energies can be several meV off.", "Its opposed Fe moments are equal, as in an antiferromagnet, and it counts as ferrimagnetic only because no symmetry relates their sites. Spins are opposed in all of the Fe1–Fe2 pairs at 5.91 Å and in none of the Fe1–Fe1 pairs at 8.19 Å.", "This is the lowest state found from six collinear starts. The list's distances and energies, per Fe, are from rougher runs with fewer k-points, on the structure relaxed from parallel spins. With the full k-points, and relaxed only where that promised a gain, this state lies 3.4 meV per Fe below parallel spins. Relaxing this order promised next to no gain, so its structure is the one to which the parallel start relaxed. The list leaves out the state without moments, which lies at +2648."]}}